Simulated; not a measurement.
{"material": "P6₃/mmc Sr(0001) on R-3m PtCoO₂(0001)", "family": "joints between two conductors", "design": {"substrate": "PtCoO2", "film": "Sr", "fit": 1}, "method": "One abrupt interface between two stoichiometric slabs in vacuum, at 0 K, with the film strained to the substrate. Each crystal was relaxed beforehand in r²SCAN+rVV10 in VASP. The learned potential PET-MAD ranked its faces and endings, and with D3 chose the arrangement, and but for a ferromagnet set the film's thinning and inner displacements and each slab's far face, which DFT holds as they are. r²SCAN+rVV10 in our DFT code (PAW, 480 eV, dipole correction) relaxed up to 6 Å on each side of the interface, and the same atoms of each slab alone, for up to three pairs of endings. The values are those of the pair with the highest work of separation less what its two cuts cost in the potential.", "check_against_measurements": {"summary": "The works were compared with published values for 30 pairs. The 6 pairs of solid elements, whose values rest on estimated surface energies, were 0.27 J/m² off (root mean square), but the 24 of a metal on a carbide, nitride or boride, mostly measured as liquid drops and then raised by 28% (the median by which the solid metals' calculated surface energies exceed their liquids' measured surface tensions), were 1.3 J/m² too high on average, and their differences hardly beat predicting none (1.15 against 1.26 J/m²). The work functions of 41 faces, nearly all of elements, were 0.31 eV off, and 0.11 eV too low on average. Works between other compounds, and the distance, are unchecked. About a fifth of the library was added after this comparison: most of its magnets, ordered alloys and semimetals, every crystal of over 24 atoms, and those with Pr, Nd or a noble gas.", "properties": {"work of separation": {"bar": "missed, with an error in a change of 1.18 J/m², against a bar of 0.45 and 1.44 for predicting no change", "least_change_taken_as_resolved": "1.45 J/m²"}, "contact potential": {"bar": "missed, with an error in a change of 0.41 eV, against a bar of 0.30 and 0.82 for predicting no change", "least_change_taken_as_resolved": "0.45 eV"}}}, "known_limit": "Where a line on other endings gives only their values, their warnings weren't printed. Such an ending may have a field, charge in its bands, next to no gap or rearranged atoms, as about half of those in a test of junctions did.", "warnings": ["Nothing tests whether the two crystals would react, or whether this interface could be grown. Other faces, endings or oxygen contents can give very different values."], "substrate": {"formula": "PtCoO2", "space_group": "R-3m", "lattice_lengths_A": [2.815, 2.815, 17.819], "face": "(0001)", "cells_in_the_ending": 1, "outer_planes_before_relaxing": "O, Co at 1.0 Å, O at 1.9 Å", "bare_work_function_eV": 7.89}, "film": {"formula": "Sr", "space_group": "P6_3/mmc", "lattice_lengths_A": [4.275, 4.275, 7.102], "face": "(0001)", "cells_in_the_ending": 1, "outer_planes_before_relaxing": "Sr, Sr at 3.6 Å", "bare_work_function_eV": 2.79}, "fit": "3 cells of Sr(0001) on 7 of PtCoO₂(0001), with [1-100] along [41-50], in 48.1 Å² and 68 atoms; the film is strained by +0.6% and +0.6% in the plane and −0.2% along its normal", "values": {"work_of_separation_J_per_m2": 4.62, "shortest_distance_across_A": 2.23, "contact_potential_eV": -5.1}, "standard_errors": {}, "definitions": {"work_of_separation_J_per_m2": "The energy to part the interface into two relaxed slabs, with the film still strained.", "shortest_distance_across_A": "The shortest distance between an atom of the substrate and one of the film.", "contact_potential_eV": "The film's work function less the substrate's, on the bare faces that join."}, "search": ["the learned potential PET-MAD, with D3's dispersion, relaxed 32 placings of 2 pairs of endings, and has a work of separation of 4.14 J/m² for this one", "PtCoO₂ ends, before relaxing and in one cell of its face, in O, Co at 1.0 Å, O at 1.9 Å", "Sr ends, before relaxing and in one cell of its face, in Sr, Sr at 3.6 Å"], "other_endings": ["in the same DFT with PtCoO₂ ending in Pt, O at 2.0 Å, Co at 3.0 Å, which ranks 1.13 J/m² behind: contact potential −2.49 eV and work of separation 3.52 J/m²"], "bonding": "shortest distance across 2.23 Å (Sr–O, the film's atom first); contacts within 1.17 times their covalent radii and 0.7 Å of both atoms' shortest: Sr–O 18.7 per nm² at 2.23–2.69 Å, Sr–Co 4.2 per nm² at 2.87–3.01 Å", "structure": {"cell_A": [[-1.408, 7.315, 0.0], [-5.631, -4.876, 0.0], [0.0, 0.0, 35.84]], "symbols": "Pt O Co O Pt O Co O Pt O Co O Pt O Co O Pt O Co O Pt O Co O Pt O Co O Pt O Co O Pt O Co O Pt O Co O Pt O Co O Pt O Co O Pt O Co O Pt O Co O Sr Sr Sr Sr Sr Sr Sr Sr Sr Sr Sr Sr", "substrate_atoms": 56, "positions_from_the_learned_potential_A": [[-5.63, 0.02, 6.73], [-5.63, 0.0, 8.84], [-2.81, -1.62, 9.77], [-4.22, -0.81, 10.73], [-4.22, -0.81, 12.73], [-4.22, -0.81, 14.74], [-4.23, -2.44, 15.67], [-2.79, -1.62, 16.65], [-5.63, -4.85, 6.73], [-5.63, -4.87, 8.84], [-4.22, 0.81, 9.77], [-5.63, 1.63, 10.73], [-5.63, 1.62, 12.74], [-5.63, 1.62, 14.75], [-5.64, -0.01, 15.7], [-4.22, 0.82, 16.82], [-4.22, 2.46, 6.73], [-4.22, 2.44, 8.84], [-1.41, 0.81, 9.77], [-2.81, 1.63, 10.73], [-2.82, 1.63, 12.74], [-2.83, 1.63, 14.75], [-2.81, 0.0, 15.7], [-1.38, 0.8, 16.68], [-4.22, -2.41, 6.73], [-4.22, -2.44, 8.84], [-2.81, 3.25, 9.77], [-4.22, 4.07, 10.73], [-4.23, 4.06, 12.73], [-4.24, 4.05, 14.73], [-4.23, 2.45, 15.72], [-2.82, 3.28, 16.68], [-1.4, 2.46, 6.73], [-1.41, 2.44, 8.84], [-5.63, 3.25, 9.77], [-5.63, -3.25, 10.73], [-5.63, -3.25, 12.73], [-5.63, -3.25, 14.73], [-0.01, -0.0, 15.68], [-5.64, 3.27, 16.76], [-2.81, 4.9, 6.73], [-2.81, 4.88, 8.84], [-5.63, -1.62, 9.77], [-1.41, 4.07, 10.73], [-1.4, 4.07, 12.73], [-1.4, 4.07, 14.73], [-1.4, 2.44, 15.68], [-5.64, -1.63, 16.72], [-2.81, 0.02, 6.73], [-2.81, 0.0, 8.84], [-1.41, 5.69, 9.77], [-1.41, -0.81, 10.73], [-1.41, -0.81, 12.73], [-1.42, -0.8, 14.72], [-2.82, 4.87, 15.67], [-1.46, 5.66, 16.63], [-5.54, -3.55, 29.11], [-3.67, -1.92, 25.67], [-5.54, -3.54, 22.24], [-4.08, -2.02, 18.48], [-2.73, 4.58, 29.11], [-6.49, 1.33, 25.67], [-2.72, 4.61, 22.03], [-6.05, 1.55, 18.45], [-4.14, 0.51, 29.11], [-2.27, 2.14, 25.67], [-4.13, 0.53, 22.24], [-2.4, 1.85, 18.44]], "relaxed_positions_A": [[-5.63, 0.02, 6.73], [-5.63, 0.0, 8.84], [-2.81, -1.62, 9.77], [-4.22, -0.81, 10.73], [-4.22, -0.81, 12.73], [-4.22, -0.81, 14.73], [-4.22, -2.44, 15.67], [-2.79, -1.62, 16.63], [-5.63, -4.85, 6.73], [-5.63, -4.87, 8.84], [-4.22, 0.81, 9.77], [-5.63, 1.63, 10.73], [-5.63, 1.62, 12.73], [-5.62, 1.62, 14.74], [-5.63, -0.01, 15.7], [-4.22, 0.82, 16.8], [-4.22, 2.46, 6.73], [-4.22, 2.44, 8.84], [-1.41, 0.81, 9.77], [-2.81, 1.63, 10.73], [-2.82, 1.63, 12.73], [-2.83, 1.64, 14.74], [-2.81, 0.01, 15.7], [-1.38, 0.8, 16.67], [-4.22, -2.41, 6.73], [-4.22, -2.44, 8.84], [-2.81, 3.25, 9.77], [-4.22, 4.07, 10.73], [-4.23, 4.06, 12.72], [-4.24, 4.05, 14.72], [-4.22, 2.45, 15.71], [-2.81, 3.28, 16.66], [-1.4, 2.46, 6.73], [-1.41, 2.44, 8.84], [-5.63, 3.25, 9.77], [-5.63, -3.25, 10.73], [-5.63, -3.25, 12.73], [-5.63, -3.25, 14.72], [-0.0, 0.0, 15.67], [-5.64, 3.27, 16.75], [-2.81, 4.9, 6.73], [-2.81, 4.88, 8.84], [-5.63, -1.62, 9.77], [-1.41, 4.07, 10.73], [-1.4, 4.07, 12.72], [-1.39, 4.06, 14.71], [-1.4, 2.45, 15.68], [-5.64, -1.63, 16.71], [-2.81, 0.02, 6.73], [-2.81, 0.0, 8.84], [-1.41, 5.69, 9.77], [-1.41, -0.81, 10.73], [-1.41, -0.8, 12.72], [-1.42, -0.8, 14.71], [-2.82, 4.88, 15.65], [-1.45, 5.67, 16.62], [-5.53, -3.56, 29.21], [-3.66, -1.93, 25.77], [-5.55, -3.56, 22.27], [-4.04, -2.02, 18.5], [-2.71, 4.57, 29.21], [-6.47, 1.32, 25.77], [-2.73, 4.57, 22.1], [-6.08, 1.53, 18.47], [-4.12, 0.5, 29.21], [-2.25, 2.13, 25.77], [-4.14, 0.51, 22.28], [-2.38, 1.88, 18.46]], "largest_force_eV_per_A": 0.015}, "run_times": ["structure search with the learned potential PET-MAD and D3 (68 atoms): 161 s on 16 vCPUs (Intel Xeon).", "r²SCAN+rVV10 relaxation of a slab in our DFT code, 4 runs (56 to 68 atoms): 85 to 595 s each on 16 vCPUs (AMD EPYC, Intel Xeon).", "r²SCAN+rVV10 single point of a slab in our DFT code, 4 runs (56 to 68 atoms): 74 to 199 s each on 16 vCPUs (AMD EPYC, Intel Xeon).", "r²SCAN+rVV10 relaxation of a slab in our DFT code (12 atoms): 23 s on 16 vCPUs (AMD EPYC).", "r²SCAN+rVV10 single point of a slab in our DFT code (12 atoms): 30 s on 16 vCPUs (AMD EPYC)."]}